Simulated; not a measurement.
{"fragment": "NbBr5", "formula": "NbBr5", "face": "NbSi₂(10-12)", "about": "Part of a network of reactions for the thermal atomic layer deposition of NbSi2 on itself. The slab was cut from the crystal at rev-vdW-DF2's lattice (a = 4.810, c = 6.607 Å), and is 7.6 Å thick, with its lowest 52% of atoms held and Si outermost. In rev-vdW-DF2 it had the lowest surface energy, by only 1 to 3%, of 24 endings of 6 low-index faces that aren't polar, each in its smallest cell, at chemical potentials midway between those of the film's equilibria with its two neighbouring solids. In rev-vdW-DF2's tests of this slab with Cl, CO and an adatom, a finer k-mesh than the energies' moved an energy of adsorption by up to 0.006 eV (0.5%), a wider cell (where the site was the same) by 0.01 eV (1.0%), and more held layers by 0.03 eV (2.5%), where the percentages are of those energies' mean size.", "method": "Plane-wave PAW DFT. rev-vdW-DF2 made the structures and vibrations, from starts that learned potentials proposed, and r²SCAN+rVV10, optB88-vdW and RPBE are single points on those structures. optB88-vdW is close kin to rev-vdW-DF2, so their agreement shows little, and RPBE has no dispersion, so it binds large fragments too weakly. A star marks what is adsorbed. Each fragment is alone in its cell on a clean face, where a film that grows is crowded and rough. Energies are electronic, with no zero-point energy unless they say so. The slab is Nb27Si60, with its lowest 45 atoms held, in a cell of 1.53 nm² by 25 Å, with a dipole correction. Its k-mesh is 2×2 shifted for structures and 3×3 shifted for energies, which are extrapolated from a Gaussian smearing of 0.2 eV. Each energy had a search for lower electronic states. rev-vdW-DF2's also tested for a magnet, and the other methods have spin only where it found one. Free molecules and solids were relaxed in rev-vdW-DF2 too, in cells and meshes of their own, and each method has one cutoff for them and the slab. Atoms count as bonded within 1.22 times the sum of their covalent radii plus 0.1 Å, and hollows of different stacking aren't told apart. Wavenumbers are with the slab held still, so by the reduced mass the stretch of a bond to one of its atoms is too low, by up to about half where that atom is much the lighter.", "search": "The learned potential PET-MAD relaxed 112 starts, which were made by bringing the free molecule down onto the face, and as that could put its centre on the slab, 72 more that were docked. It then tried 96 changes to the lowest. Another learned potential relaxed 144 more starts. DFT relaxed 5 of the proposed structures.", "known_errors": ["Against 9 binding energies of H, O and small molecules on Ru, Rh and Ir, derived from measurements, the mean absolute error was 0.33 eV (29% of the mean size) in rev-vdW-DF2, 0.49 (43%) in r²SCAN+rVV10, 0.33 (29%) in optB88-vdW and 0.29 (25%) in RPBE. In rev-vdW-DF2, all of them were too strong. RPBE's error is mostly that of NH₃ and two alkanes, which it binds too weakly or not at all. In rev-vdW-DF2, 7 differences between them of over 0.2 eV (0.61 on average) were 25% off, and 100% had the right sign. So rev-vdW-DF2 missed our pass mark (0.2 eV and 25%, with differences under 50% off and 85% right in sign). Trends between faces are barely tested. No measured case had a halogen, a precursor or a large ligand, or was on Mo or a compound.", "In all 26 whole reactions that were checked against tabulated enthalpies (of metal halides, carbonyls and RuO₄), all four methods put the way from the gaseous precursor to the film too far uphill, by a mean 1.6 to 1.9 eV a molecule (47% to 57% of the mean size). Their spread doesn't show this error, and how it's shared among the steps is unknown.", "A random 75 early fragments were searched again, about three times as hard and from another seed. In rev-vdW-DF2 that found a state over 0.1 eV lower (3% of a mean formation energy) in 6 of them, by at most 0.8 eV. The larger ones among them had had about 50 to 65 starts on PET-MAD, where later ones have 112."], "first_starts_that_became_something_else_on_PET-MAD": {"NbBr4* + Br*": 42, "NbBr3* + 2 Br*": 2}, "adsorption_energy_eV": {"reaction": "NbBr5(g) → NbBr5*", "rev-vdW-DF2": -2.9, "r²SCAN+rVV10": -2.97, "optB88-vdW": -2.74, "RPBE": -1.08, "range": "1.89 eV, 78% of their mean size (0.23 eV without RPBE)", "signs": "agree"}, "formation_energy_eV": {"reaction": "Nb(solid) + 5 HBr(g) → NbBr5* + 2.5 H2(g)", "rev-vdW-DF2": -6.55, "r²SCAN+rVV10": -6.87, "optB88-vdW": -6.74, "RPBE": -4.51, "range": "2.36 eV, 38% of their mean size (0.32 eV without RPBE)", "signs": "agree"}, "desorption": {"about": "Whole, by detailed balance with an ideal gas, assuming that every collision sticks with no barrier, on 15 sites a nm². It may react sooner. The adsorbate's atoms vibrate harmonically on a rigid slab, with imaginary modes and those under 50 cm⁻¹ raised to that, which understates the entropy of what is loosely bound.", "°C": [200, 300, 400], "rev-vdW-DF2_zero_point_change_on_adsorbing_eV": 0.01, "free_energy_of_adsorption_at_10_Pa_eV": {"rev-vdW-DF2": [-1.45, -1.17, -0.88], "r²SCAN+rVV10": [-1.53, -1.24, -0.96], "optB88-vdW": [-1.29, -1.01, -0.72], "RPBE": [0.36, 0.65, 0.93]}, "log10_rate_constant_per_s": {"rev-vdW-DF2": [-11.9, -6.7, -3.1], "r²SCAN+rVV10": [-12.7, -7.4, -3.7], "optB88-vdW": [-10.2, -5.3, -1.9], "RPBE": [7.4, 9.2, 10.5], "range": [20.1, 16.6, 14.2], "range_without_RPBE": [2.5, 2.1, 1.8]}}, "in_rev-vdW-DF2": {"bonded": "Nb to 2 Nb and 5 Si; Br to 1 Nb (×2); Br to 1 Si (×2)", "bonds_to_the_slab_Å": {"Nb1–Si(s)": [2.55, 2.87, 3.19, 3.3, 3.31], "Nb1–Nb(s)": [3.36, 3.4], "Br2–Nb(s)": [2.65], "Br3–Si(s)": [2.36], "Br5–Nb(s)": [2.66], "Br6–Si(s)": [2.37]}, "own_bonds_Å": {"Nb1–Br2": 2.71, "Nb1–Br3": 2.88, "Nb1–Br4": 2.61, "Nb1–Br5": 2.72, "Nb1–Br6": 2.85}, "bader_charge_e": -1.18, "bader_charges_e": {"Nb1": 1.34, "Br2": -0.46, "Br3": -0.55, "Br4": -0.5, "Br5": -0.47, "Br6": -0.55}, "work_function_eV": {"clean": 4.98, "with_it": 5.49}, "d_band_centre_of_the_bonded_atoms_when_clean_eV": 0.64, "largest_move_of_a_slab_atom_Å": 0.52, "wavenumbers_cm-1": "45 46 55 62 84 88 95 100 108 116 117 156 160 167 170 182 201 217", "poses_and_their_eV_above_it_on_the_structures_mesh": [["Nb to 2 Nb and 5 Si; Br to 1 Nb (×2); Br to 1 Si (×2)", 0.0], ["Nb to 2 Nb and 4 Si; Br to 1 Nb (×2); Br to 1 Si (×2)", 0.0], ["Nb to 2 Nb and 3 Si; Br to 1 Nb (×2); Br to 1 Si (×2)", 0.17]], "structure_Å": "Nb1 0.00 0.00 1.42; Br2 -2.55 -0.76 1.94; Br3 0.15 -2.77 2.22; Br4 -0.13 0.10 4.02; Br5 0.40 2.64 1.92; Br6 2.72 0.17 2.25; Si(s) 0.04 -0.05 -1.45; Nb(s) 0.85 2.52 -0.70; Nb(s) -2.40 -1.07 -0.69; Si(s) 1.86 -1.58 -0.63; Si(s) 2.83 1.00 0.03; Si(s) -0.65 -2.91 0.01; Si(s) -1.62 1.40 0.03"}, "doubts": ["Some of these results are doubtful; see the notes after them."], "notes_on_the_results": {"doubts": ["In DFT 1 of its 5 starts didn't stay whole, and the lowest of those became NbBr3* + 2 Br*, so this minimum may be a high and short-lived one, whose energy is no guide to how strongly the face binds it."]}, "run_times": ["a search for a fragment's poses with the learned potential PET-MAD (93 atoms): 1,424 s on 16 vCPUs (Intel Xeon).", "relaxations with a learned potential, and not DFT (93 atoms): 28 s on one shared H100.", "rev-vdW-DF2 relaxation of a slab, 6 runs (87 to 93 atoms): 33 to 378 s each on 16 vCPUs (AMD EPYC, Intel Xeon).", "rev-vdW-DF2 single point on a slab, with a search for lower electronic states, 3 runs (87 to 93 atoms): 16 to 187 s each on 16 vCPUs (AMD EPYC).", "r²SCAN+rVV10 single point on a slab, with a search for lower electronic states, 2 runs (87 to 93 atoms): 89 to 315 s each on 16 vCPUs (AMD EPYC, Intel Xeon).", "optB88-vdW single point on a slab, with a search for lower electronic states, 2 runs (87 to 93 atoms): 48 to 51 s each on 16 vCPUs (AMD EPYC).", "RPBE single point on a slab, with a search for lower electronic states, 2 runs (87 to 93 atoms): 24 to 33 s each on 16 vCPUs (AMD EPYC).", "rev-vdW-DF2 force constants of an adsorbate by finite differences in the DFT code (93 atoms): 595 s on 16 vCPUs (AMD EPYC)."]}